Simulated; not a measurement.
{"formula": "Cs2RbCdF5", "space_group": "Immm", "property": "relaxed structure and formation energy", "method": {"name": "r²SCAN", "program": "dft", "known_error": "On oxides and halides in our tests, it missed measured formation enthalpies by 0.07 eV per atom and volumes by 1% on average. Its competing phases and elements may have used any of our builds. Put on one zero, their energies agreed within 0.13 meV per atom in nine of ten, but about one magnetic run in fifty ended in another state."}, "notes": ["A learned potential took the relaxation's first steps, and DFT finished it. No distortion of lower symmetry was looked for, except any that an order of spins or orbitals brings, so the crystal may be unstable against one.", "The hull is built from a list of measured and predicted phases of these elements, in the same method. Most of those were relaxed by a learned potential and then loosely by DFT, which in a few left the potential's cell as it was.", "A label such as F1 counts that element's sites, in the structure's order.", "The formation energy is relative to bcc Cs, bcc Rb, hcp Cd and F₂ molecules.", "Our list of phases has no other structure of this formula, so none was compared.", "The gap of a halide in r²SCAN is typically 25 to 35% too narrow, by our tests."], "structure": {"cell": {"a": 4.393, "b": 6.479, "c": 13.92}, "sites": [["Cs", "4i", 0, 0, 0.287], ["Rb", "2b", 0, 0.5, 0.5], ["Cd", "2d", 0.5, 0, 0.5], ["F", "2c", 0.5, 0.5, 0], ["F", "8l", 0, 0.2575, 0.1148]], "relaxed_in": "r²SCAN", "before_relaxation": {"source": "a calculated one from the Alexandria database", "space_group": "Immm", "cell": {"a": 4.475, "b": 6.668, "c": 14.047}, "sites": [["Cs", "4i", 0, 0, 0.2862], ["Rb", "2b", 0, 0.5, 0.5], ["Cd", "2d", 0.5, 0, 0.5], ["F", "2c", 0.5, 0.5, 0], ["F", "8l", 0, 0.2602, 0.1162]]}}, "values": {"formation_energy_eV_per_atom": -2.758, "energy_above_hull_meV_per_atom": 45, "cohesive_energy_eV_per_atom": 3.6, "band_gap_eV": 4.98, "gap_is_direct": false, "least_direct_gap_eV": 5.16, "density_g_per_cm3": 4.68, "volume_Å3_per_atom": 22.01, "magnetic_order": "none", "dimensions_of_bonding": 3, "is_polar": false, "nearest_neighbours_Å": {"Cd–F": 2.2, "Cs–F": 2.92, "Rb–F": 3.19}, "neighbours": {"Cs": "7 F (2 at 2.92, 1 at 2.97 and 4 at 3.03 Å)", "Rb": "10 F (8 at 3.19 and 2 at 3.24 Å)", "Cd": "6 F (2 at 2.20 and 4 at 2.24 Å) [CdF₆ octahedron]", "F1": "2 Cd at 2.20 Å (180° apart), 2 Cs at 2.97 Å and 2 Rb at 3.24 Å", "F2": "1 Cd at 2.24 Å, 3 Cs (1 at 2.92 and 2 at 3.03 Å) and 2 Rb at 3.19 Å"}, "shortest_distances_of_other_pairs_Å": {"Cs–Cd": 3.69, "Rb–Cd": 3.91}, "lowest_mixture_of_other_formulas": [{"formula": "Cs2CdF4", "space_group": "I4/mmm", "share_of_atoms": 0.778, "formation_energy_eV_per_atom": -2.783, "structure_is_by_analogy": true}, {"formula": "RbF", "space_group": "Fm-3m", "share_of_atoms": 0.222, "formation_energy_eV_per_atom": -2.87, "structure_is_from": "the Materials Project"}], "energy_above_that_mixture_meV_per_atom": 45}, "notes_on_the_results": {"notes": ["Through its 6 F, Cd shares corners with 2 Cd (Cd–F–Cd 180°). That count leaves out Cs and Rb.", "No moments survive from a start with parallel spins.", "The band gap is indirect, from the zone-boundary point k = (0.5, 0.5, 0.5) to Γ. The least direct gap lies at Γ. Here k is in the reciprocal axes of the conventional cell."]}, "run_times": {"relaxation_and_ground_state": ["The learned potential PET-MAD, first guess at the structure, which DFT may not use (9 atoms): 14 s on 4 vCPUs (AMD EPYC).", "r²SCAN single point, 2 runs (9 atoms): 7 s (192 k-points) and 19 s (48 k-points, spin-polarised) on 4 vCPUs (Intel Xeon).", "r²SCAN relaxation (9 atoms, 48 k-points, 4 steps): 6 s on 4 vCPUs (Intel Xeon).", "r²SCAN single point with band energies, 2 runs (9 atoms, 48 k-points): 6 s (bands at 30 k-points) and 27 s (bands at 78 k-points) on 4 vCPUs (Intel Xeon).", "Together these used 5.3 vCPU-minutes."]}}